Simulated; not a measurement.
{"material": "Ta₂Ni on β-Ga₂O₃(001)", "family": "contacts to zinc oxide and gallium oxide", "design": {"semiconductor": "beta-Ga2O3", "face": "(001)", "contact": "Ta2Ni"}, "name": "Ta₂Ni on β-Ga₂O₃(001)", "semiconductor": "beta-Ga2O3", "semiconductor_face": "(001)", "contact": "Ta2Ni", "contact_structure": "relaxed from COD 1524530", "contact_space_group": "I4/mcm", "spin": "none, so any magnetic order is left out", "terminating_element": null, "segregated_element": null, "method": "Periodic cells of alternating semiconductor and contact, each with two interfaces and its own orientation of the contact, which takes the strain. The learned potential PET-MAD chose each cell's endings and arrangement. The DFT code then relaxed all but the semiconductor's middle in r²SCAN (PAW, 480 eV). A barrier joins r²SCAN's Fermi level to the bulk's HSE06 band edges through the electrostatic potential in that middle. It and the interface energy are means of the cell's two interfaces. The interface energy is against the bulk semiconductor and the strained contact, whose strain energy is the learned potential's, at the chemical potentials given, which are in the middle of any range that is left free, and against the pure element for any added atoms. That with no reservoir has each cell at the potentials that favour it least, of those that the two crystals allow. A relaxation has settled once its forces are under 0.12 eV/Å and the next step promises under 0.03 eV, or once they are under 0.35 eV/Å and two steps have gained under 0.03 eV.", "check_against_measurements": {"summary": "This method failed its comparison with measurements on such contacts. Against published electron barriers of 28 contacts on ZnO and β-Ga₂O₃, it was 0.57 eV off (root mean square), and 0.28 eV too low on average. The difference between two contacts was 0.75 eV off, which is worse than the 0.25 eV of predicting none, as it makes barriers vary with the metal far more than measured ones do. Compounds and interface energies are unchecked. That comparison came before the search was made to favour stoichiometric faces, and a rerun of most of its cases was still worse than predicting none. The calculated gaps of ZnO and β-Ga₂O₃ are only 2.50 and 4.19 eV, against a measured 3.35 (as quoted in Allen's thesis, University of Canterbury, 2008) and 4.88 (as quoted by Mock et al., Physical Review B 96, 245205, 2017), so hole barriers are probably too low. So these values are this method's, and aren't known to be a real contact's.", "properties": {}}, "notes": ["every interface is clean and at 0 K; the search lets the outer 3 to 4 Å of each crystal mix, which for a reactive metal can take up most or all of the contact, as that may be only 11 Å thick", "the search is short and can miss the lowest arrangement, and the barriers have no image lowering or band bending", "the k-mesh is shifted to leave out the zone's centre, so states at a band's very edge aren't sampled; a negative barrier means that the Fermi level lies in the band, and its size is rough", "in choosing the cells, any more or less O than a stoichiometric face has was priced at whichever end of the semiconductor's range of chemical potentials favours it least"], "caution": "Some of these results are doubtful; see the notes after them.", "electron_barrier_eV": -0.05, "hole_barrier_eV": 4.24, "hse06_band_gap_eV": 4.19, "interface_energy_J_per_m2": -1.14, "interface_energy_with_no_reservoir_J_per_m2": 1.09, "values_are": "means over the cells", "cells_without_a_result": 0, "barrier_standard_error_eV": 0.27, "barrier_standard_error_is": "from the 0.27 eV by which such a contact's cells usually scatter", "chemical_potentials_against_the_elements_eV": {"Ga": -2.61, "O": -1.74, "Ta": -0.19, "Ni": -0.38}, "cells": [{"contact_face": "(001)", "contact_strains_percent": [-1.0, -1.8], "area_angstrom2": 74.5, "formula": "Ga64Ni20O107Ta48", "electron_barrier_eV": -0.05, "hole_barrier_eV": 4.24, "interface_energy_J_per_m2": -1.14, "rough_electron_barriers_at_the_semiconductors_upper_and_lower_faces_from_the_field_in_its_middle_eV": [-0.23, 0.13], "k_mesh": [4, 2, 1], "largest_force_eV_per_angstrom": 0.065, "relaxation_settled": true, "thickest_mixed_layer_angstrom": 0.0, "contact_atoms": 68, "contact_atoms_over_3.6_angstrom_from_the_semiconductors": 41, "structure_from_the_learned_potential": {"lattice_angstrom": [[-6.077, 0.0, 0.0], [0.0, -12.256, 0.0], [-2.711, -2.36, 38.255]], "species": ["Ta", "Ta", "Ta", "Ta", "Ta", "Ta", "Ta", "Ta", "Ni", "Ni", "Ni", "Ni", "Ta", "Ta", "Ta", "Ta", "Ta", "Ta", "Ta", "Ta", "O", "O", "O", "O", "O", "O", "O", "O", "O", "Ga", "Ga", "Ga", "O", "Ga", "O", "O", "O", "Ga", "Ga", "Ga", "Ga", "O", "O", "O", "O", "O", "O", "O", "O", "Ga", "Ga", "Ga", "Ga", "O", "O", "O", "O", "Ga", "Ga", "Ga", "Ga", "O", "O", "O", "O", "O", "O", "O", "O", "Ga", "Ga", "Ga", "Ga", "O", "O", "O", "O", "Ga", "Ga", "Ga", "Ga", "O", "O", "O", "O", "O", "O", "O", "O", "Ga", "Ga", "Ga", "Ga", "O", "O", "O", "O", "Ga", "Ga", "Ga", "Ga", "O", "O", "O", "O", "O", "O", "O", "O", "Ga", "Ga", "Ga", "Ga", "O", "O", "O", "O", "Ga", "Ga", "Ga", "Ga", "O", "O", "O", "O", "O", "O", "O", "O", "Ga", "Ga", "Ga", "Ga", "O", "O", "O", "O", "Ga", "Ga", "Ga", "Ga", "O", "O", "O", "O", "O", "O", "O", "O", "Ga", "Ga", "Ga", "Ga", "O", "O", "O", "O", "Ga", "Ga", "Ga", "Ga", "O", "O", "O", "O", "O", "O", "O", "O", "Ga", "Ga", "Ga", "Ga", "O", "O", "O", "Ga", "O", "Ga", "Ga", "Ga", "O", "O", "O", "O", "O", "O", "O", "O", "O", "O", "Ta", "Ta", "Ta", "Ta", "Ta", "Ta", "Ta", "Ta", "Ni", "Ni", "Ni", "Ni", "Ta", "Ta", "Ta", "Ta", "Ta", "Ta", "Ta", "Ta", "Ni", "Ni", "Ni", "Ni", "Ta", "Ta", "Ta", "Ta", "Ta", "Ta", "Ta", "Ta", "Ni", "Ni", "Ni", "Ni", "Ta", "Ta", "Ta", "Ta", "Ta", "Ta", "Ta", "Ta", "Ni", "Ni", "Ni", "Ni"], "cartesian_positions_angstrom": [[-2.025, -3.665, -15.593], [-5.064, -2.52, -15.451], [-5.122, -8.718, -15.406], [-0.158, -5.59, -15.418], [-3.146, -0.566, -15.402], [-2.017, -9.786, -15.375], [-3.215, -6.772, -15.377], [-0.045, -11.733, -15.3], [-1.06, -1.512, -14.221], [-1.098, -7.558, -14.163], [-4.173, -4.726, -14.121], [-4.041, -10.833, -13.996], [-3.056, -2.658, -13.269], [-0.154, -3.563, -13.117], [-3.188, -8.71, -13.048], [-0.172, -9.721, -13.04], [-1.928, -11.853, -12.838], [-2.285, -5.693, -12.807], [-5.323, -6.577, -12.797], [-5.033, -0.634, -12.69], [-1.887, -3.877, -12.116], [-4.83, -8.433, -11.809], [-1.658, -8.871, -11.77], [-5.96, -2.221, -11.653], [-3.358, -1.762, -11.599], [-5.901, -6.024, -10.9], [-2.84, -6.077, -10.876], [-1.697, -12.002, -10.859], [-4.797, -12.059, -10.802], [-2.921, -2.794, -10.089], [-4.71, -8.953, -9.998], [-1.674, -9.025, -9.934], [-4.419, -3.858, -9.943], [-5.949, -2.853, -9.933], [-3.222, -9.966, -9.839], [-0.12, -9.954, -9.826], [-1.426, -3.79, -9.686], [-3.226, -11.887, -9.622], [-4.431, -5.728, -9.597], [-1.411, -5.713, -9.566], [-0.153, -11.849, -9.555], [-1.489, -7.56, -8.866], [-4.529, -7.543, -8.864], [-3.057, -1.427, -8.842], [-0.032, -1.42, -8.813], [-6.036, -5.523, -8.182], [-3.006, -5.532, -8.172], [-1.559, -11.638, -8.157], [-4.595, -11.652, -8.139], [-1.553, -1.252, -7.387], [-4.587, -1.243, -7.378], [-6.051, -7.378, -7.388], [-3.012, -7.375, -7.382], [-4.588, -3.191, -7.209], [-3.005, -9.302, -7.175], [-6.048, -9.302, -7.166], [-1.542, -3.172, -7.097], [-3.063, -4.179, -6.824], [-4.526, -10.312, -6.818], [-0.026, -4.188, -6.812], [-1.49, -10.316, -6.812], [-4.537, -7.03, -6.274], [-3.065, -0.898, -6.264], [-1.495, -7.023, -6.273], [-0.027, -0.894, -6.26], [-4.552, -10.758, -5.057], [-3.049, -4.645, -5.062], [-1.515, -10.764, -5.054], [0.0, -4.653, -5.056], [-4.557, -7.505, -4.484], [-3.038, -1.377, -4.484], [-1.519, -7.505, -4.484], [0.0, -1.377, -4.484], [-4.557, -2.371, -4.196], [-3.038, -8.498, -4.196], [-1.519, -2.371, -4.196], [0.0, -8.498, -4.196], [-4.557, -4.28, -3.866], [-3.038, -10.408, -3.866], [-1.519, -4.28, -3.866], [0.0, -10.408, -3.866], [-4.557, -6.171, -3.178], [-3.038, -0.043, -3.178], [-1.519, -6.171, -3.178], [0.0, -0.043, -3.178], [-4.557, -10.242, -2.462], [-3.038, -4.115, -2.462], [-1.519, -10.242, -2.462], [0.0, -4.115, -2.462], [-4.557, -12.133, -1.775], [-3.038, -6.005, -1.775], [-1.519, -12.133, -1.775], [0.0, -6.005, -1.775], [-4.557, -1.787, -1.445], [-3.038, -7.915, -1.445], [-1.519, -1.787, -1.445], [0.0, -7.915, -1.445], [-4.557, -8.908, -1.156], [-3.038, -2.78, -1.156], [-1.519, -8.908, -1.156], [0.0, -2.78, -1.156], [-4.557, -5.652, -0.616], [-3.038, -11.78, -0.616], [-1.519, -5.652, -0.616], [0.0, -11.78, -0.616], [-4.557, -9.376, 0.616], [-3.038, -3.248, 0.616], [-1.519, -9.376, 0.616], [0.0, -3.248, 0.616], [-4.557, -6.119, 1.156], [-3.038, -12.247, 1.156], [-1.519, -6.119, 1.156], [0.0, -12.247, 1.156], [-4.557, -0.985, 1.445], [-3.038, -7.113, 1.445], [-1.519, -0.985, 1.445], [0.0, -7.113, 1.445], [-4.557, -2.894, 1.775], [-3.038, -9.022, 1.775], [-1.519, -2.894, 1.775], [0.0, -9.022, 1.775], [-4.557, -4.785, 2.462], [-3.038, -10.913, 2.462], [-1.519, -4.785, 2.462], [0.0, -10.913, 2.462], [-4.557, -8.857, 3.178], [-3.038, -2.729, 3.178], [-1.519, -8.857, 3.178], [0.0, -2.729, 3.178], [-4.557, -10.747, 3.866], [-3.038, -4.619, 3.866], [-1.519, -10.747, 3.866], [0.0, -4.619, 3.866], [-4.557, -0.401, 4.196], [-3.038, -6.529, 4.196], [-1.519, -0.401, 4.196], [0.0, -6.529, 4.196], [-4.557, -7.522, 4.484], [-3.038, -1.394, 4.484], [-1.519, -7.522, 4.484], [0.0, -1.394, 4.484], [-4.551, -4.244, 5.04], [-3.042, -10.394, 5.06], [-1.521, -4.236, 5.061], [-0.001, -10.401, 5.061], [-4.549, -7.996, 6.271], [-3.03, -1.839, 6.296], [-1.514, -8.011, 6.262], [-0.025, -1.866, 6.273], [-4.535, -4.749, 6.777], [-1.512, -4.706, 6.814], [-3.051, -10.833, 6.822], [-0.012, -10.826, 6.828], [-6.07, -5.713, 7.118], [-3.015, -5.712, 7.159], [-4.568, -11.836, 7.189], [-1.534, -11.82, 7.214], [-4.572, -1.495, 7.371], [-3.026, -7.647, 7.392], [0.004, -7.645, 7.394], [-1.529, -1.48, 7.423], [-4.541, -3.374, 8.077], [0.002, -9.502, 8.161], [-3.028, -9.527, 8.185], [-1.55, -3.395, 8.246], [-1.543, -7.451, 8.791], [-0.05, -1.352, 8.813], [-4.52, -7.448, 8.817], [-3.064, -1.334, 8.935], [-6.015, -3.29, 9.327], [-1.478, -9.29, 9.587], [-4.483, -9.265, 9.591], [-3.125, -3.15, 9.706], [-0.077, -5.16, 9.768], [-3.179, -5.055, 9.908], [-4.558, -11.166, 9.925], [-1.646, -6.066, 9.971], [-1.464, -11.219, 9.997], [-3.033, -12.143, 10.062], [-6.032, 0.001, 10.061], [-4.65, -6.149, 10.112], [-6.035, -8.803, 10.693], [-4.773, -2.961, 10.708], [-2.928, -8.977, 10.842], [-1.94, -2.762, 11.228], [-5.732, -0.858, 11.655], [-1.86, -6.472, 11.741], [-4.567, -7.072, 11.79], [-3.024, -0.143, 11.966], [-6.0, -4.634, 12.266], [-0.048, -10.711, 12.357], [-5.644, -2.681, 12.584], [-5.762, -8.774, 12.69], [-2.782, -8.009, 12.791], [-2.653, -2.005, 12.932], [-1.835, -11.054, 13.09], [-1.672, -5.006, 13.172], [-4.805, -12.072, 13.174], [-4.803, -5.849, 13.354], [-3.839, -9.979, 14.192], [-3.732, -3.841, 14.22], [-0.822, -0.867, 14.282], [-0.726, -7.05, 14.311], [-4.778, -1.838, 15.372], [-1.734, -9.077, 15.418], [-4.754, -7.995, 15.482], [-1.682, -2.956, 15.502], [-2.821, -6.038, 15.526], [-2.84, -12.114, 15.546], [-5.892, -11.037, 15.625], [-5.887, -4.903, 15.685], [-0.749, -0.879, 16.736], [-0.757, -7.029, 16.745], [-3.772, -3.89, 16.711], [-3.786, -10.035, 16.711], [-2.824, -1.833, 17.953], [-2.82, -7.977, 17.941], [-4.739, -6.022, 17.976], [-4.753, -12.145, 17.977], [-1.723, -4.895, 17.967], [-1.732, -11.035, 17.974], [-5.841, -2.926, 17.942], [-5.871, -9.086, 17.958], [-3.784, -3.91, 19.171], [-3.801, -10.057, 19.178], [-0.755, -7.003, 19.181], [-0.752, -0.863, 19.193], [-5.87, -4.884, 20.375], [-5.869, -11.039, 20.424], [-1.732, -9.091, 20.411], [-1.712, -2.929, 20.429], [-4.777, -7.988, 20.402], [-4.747, -1.827, 20.415], [-2.818, -6.02, 20.376], [-2.823, -12.142, 20.42], [-0.781, -7.018, 21.631], [-0.74, -0.869, 21.671], [-3.818, -10.053, 21.633], [-3.771, -3.886, 21.605]]}, "structure_relaxed_in_r2scan": {"lattice_angstrom": [[-6.077, 0.0, 0.0], [0.0, -12.256, 0.0], [-2.668, -2.365, 38.278]], "species": ["Ta", "Ta", "Ta", "Ta", "Ta", "Ta", "Ta", "Ta", "Ni", "Ni", "Ni", "Ni", "Ta", "Ta", "Ta", "Ta", "Ta", "Ta", "Ta", "Ta", "O", "O", "O", "O", "O", "O", "O", "O", "O", "Ga", "Ga", "Ga", "O", "Ga", "O", "O", "O", "Ga", "Ga", "Ga", "Ga", "O", "O", "O", "O", "O", "O", "O", "O", "Ga", "Ga", "Ga", "Ga", "O", "O", "O", "O", "Ga", "Ga", "Ga", "Ga", "O", "O", "O", "O", "O", "O", "O", "O", "Ga", "Ga", "Ga", "Ga", "O", "O", "O", "O", "Ga", "Ga", "Ga", "Ga", "O", "O", "O", "O", "O", "O", "O", "O", "Ga", "Ga", "Ga", "Ga", "O", "O", "O", "O", "Ga", "Ga", "Ga", "Ga", "O", "O", "O", "O", "O", "O", "O", "O", "Ga", "Ga", "Ga", "Ga", "O", "O", "O", "O", "Ga", "Ga", "Ga", "Ga", "O", "O", "O", "O", "O", "O", "O", "O", "Ga", "Ga", "Ga", "Ga", "O", "O", "O", "O", "Ga", "Ga", "Ga", "Ga", "O", "O", "O", "O", "O", "O", "O", "O", "Ga", "Ga", "Ga", "Ga", "O", "O", "O", "O", "Ga", "Ga", "Ga", "Ga", "O", "O", "O", "O", "O", "O", "O", "O", "Ga", "Ga", "Ga", "Ga", "O", "O", "O", "Ga", "O", "Ga", "Ga", "Ga", "O", "O", "O", "O", "O", "O", "O", "O", "O", "O", "Ta", "Ta", "Ta", "Ta", "Ta", "Ta", "Ta", "Ta", "Ni", "Ni", "Ni", "Ni", "Ta", "Ta", "Ta", "Ta", "Ta", "Ta", "Ta", "Ta", "Ni", "Ni", "Ni", "Ni", "Ta", "Ta", "Ta", "Ta", "Ta", "Ta", "Ta", "Ta", "Ni", "Ni", "Ni", "Ni", "Ta", "Ta", "Ta", "Ta", "Ta", "Ta", "Ta", "Ta", "Ni", "Ni", "Ni", "Ni"], "cartesian_positions_angstrom": [[-2.061, -3.679, -15.581], [-5.112, -2.536, -15.479], [-5.15, -8.71, -15.379], [-0.18, -5.607, -15.402], [-3.154, -0.576, -15.394], [-2.034, -9.785, -15.362], [-3.246, -6.767, -15.367], [-0.071, -11.728, -15.292], [-1.067, -1.515, -14.248], [-1.122, -7.576, -14.159], [-4.199, -4.687, -14.137], [-4.059, -10.814, -14.038], [-3.11, -2.613, -13.291], [-0.242, -3.571, -13.128], [-3.232, -8.713, -13.046], [-0.167, -9.757, -13.036], [-1.958, -11.831, -12.849], [-2.329, -5.65, -12.814], [-5.333, -6.602, -12.805], [-5.019, -0.629, -12.696], [-1.995, -3.821, -12.04], [-4.877, -8.443, -11.768], [-1.712, -8.937, -11.766], [-5.986, -2.221, -11.666], [-3.388, -1.695, -11.596], [-5.846, -6.021, -10.846], [-2.78, -6.062, -10.821], [-1.728, -11.958, -10.831], [-4.841, -12.042, -10.77], [-2.85, -2.808, -10.172], [-4.725, -8.948, -9.974], [-1.694, -9.011, -9.938], [-4.365, -3.836, -9.893], [-5.899, -2.841, -9.948], [-3.238, -9.954, -9.755], [-0.141, -9.933, -9.758], [-1.362, -3.78, -9.628], [-3.27, -11.891, -9.642], [-4.349, -5.721, -9.626], [-1.324, -5.706, -9.59], [-0.2, -11.836, -9.567], [-1.477, -7.56, -8.829], [-4.51, -7.539, -8.823], [-3.034, -1.44, -8.85], [-0.02, -1.418, -8.797], [-6.033, -5.526, -8.129], [-3.001, -5.525, -8.127], [-1.536, -11.644, -8.109], [-4.577, -11.656, -8.102], [-1.556, -1.25, -7.41], [-4.585, -1.237, -7.395], [-6.036, -7.363, -7.393], [-2.998, -7.359, -7.391], [-4.594, -3.175, -7.137], [-2.988, -9.285, -7.092], [-6.028, -9.287, -7.091], [-1.547, -3.158, -7.027], [-3.068, -4.172, -6.829], [-4.506, -10.309, -6.818], [-0.034, -4.181, -6.815], [-1.47, -10.309, -6.81], [-4.525, -7.023, -6.248], [-3.064, -0.903, -6.25], [-1.484, -7.019, -6.249], [-0.025, -0.9, -6.244], [-4.549, -10.75, -5.031], [-3.048, -4.629, -5.038], [-1.512, -10.754, -5.028], [-0.0, -4.636, -5.031], [-4.557, -7.505, -4.484], [-3.038, -1.377, -4.484], [-1.519, -7.505, -4.484], [0.0, -1.377, -4.484], [-4.557, -2.371, -4.196], [-3.038, -8.498, -4.196], [-1.519, -2.371, -4.196], [0.0, -8.498, -4.196], [-4.557, -4.28, -3.866], [-3.038, -10.408, -3.866], [-1.519, -4.28, -3.866], [0.0, -10.408, -3.866], [-4.557, -6.171, -3.178], [-3.038, -0.043, -3.178], [-1.519, -6.171, -3.178], [0.0, -0.043, -3.178], [-4.557, -10.242, -2.462], [-3.038, -4.115, -2.462], [-1.519, -10.242, -2.462], [0.0, -4.115, -2.462], [-4.557, -12.133, -1.775], [-3.038, -6.005, -1.775], [-1.519, -12.133, -1.775], [0.0, -6.005, -1.775], [-4.557, -1.787, -1.445], [-3.038, -7.915, -1.445], [-1.519, -1.787, -1.445], [0.0, -7.915, -1.445], [-4.557, -8.908, -1.156], [-3.038, -2.78, -1.156], [-1.519, -8.908, -1.156], [0.0, -2.78, -1.156], [-4.557, -5.652, -0.616], [-3.038, -11.78, -0.616], [-1.519, -5.652, -0.616], [0.0, -11.78, -0.616], [-4.557, -9.376, 0.616], [-3.038, -3.248, 0.616], [-1.519, -9.376, 0.616], [0.0, -3.248, 0.616], [-4.557, -6.119, 1.156], [-3.038, -12.247, 1.156], [-1.519, -6.119, 1.156], [0.0, -12.247, 1.156], [-4.557, -0.985, 1.445], [-3.038, -7.113, 1.445], [-1.519, -0.985, 1.445], [0.0, -7.113, 1.445], [-4.557, -2.894, 1.775], [-3.038, -9.022, 1.775], [-1.519, -2.894, 1.775], [0.0, -9.022, 1.775], [-4.557, -4.785, 2.462], [-3.038, -10.913, 2.462], [-1.519, -4.785, 2.462], [0.0, -10.913, 2.462], [-4.557, -8.857, 3.178], [-3.038, -2.729, 3.178], [-1.519, -8.857, 3.178], [0.0, -2.729, 3.178], [-4.557, -10.747, 3.866], [-3.038, -4.619, 3.866], [-1.519, -10.747, 3.866], [0.0, -4.619, 3.866], [-4.557, -0.401, 4.196], [-3.038, -6.529, 4.196], [-1.519, -0.401, 4.196], [0.0, -6.529, 4.196], [-4.557, -7.522, 4.484], [-3.038, -1.394, 4.484], [-1.519, -7.522, 4.484], [0.0, -1.394, 4.484], [-4.553, -4.256, 5.016], [-3.043, -10.398, 5.032], [-1.521, -4.25, 5.036], [-0.003, -10.406, 5.035], [-4.551, -7.996, 6.251], [-3.038, -1.846, 6.273], [-1.517, -8.007, 6.245], [-0.029, -1.861, 6.254], [-4.542, -4.743, 6.779], [-1.514, -4.708, 6.815], [-3.06, -10.828, 6.816], [-0.022, -10.828, 6.827], [-6.073, -5.723, 7.05], [-3.021, -5.716, 7.092], [-4.576, -11.84, 7.113], [-1.545, -11.833, 7.123], [-4.578, -1.496, 7.388], [-3.031, -7.647, 7.403], [0.003, -7.646, 7.408], [-1.538, -1.486, 7.433], [-4.57, -3.373, 8.046], [-0.01, -9.495, 8.124], [-3.036, -9.516, 8.144], [-1.546, -3.39, 8.197], [-1.546, -7.444, 8.774], [-0.05, -1.335, 8.79], [-4.532, -7.441, 8.791], [-3.084, -1.33, 8.884], [-6.036, -3.291, 9.322], [-1.467, -9.293, 9.585], [-4.466, -9.263, 9.608], [-3.139, -3.148, 9.737], [-0.093, -5.173, 9.712], [-3.184, -5.066, 9.854], [-4.558, -11.178, 9.862], [-1.652, -6.077, 10.004], [-1.467, -11.227, 9.887], [-3.03, -12.148, 10.055], [-6.039, 0.005, 10.095], [-4.663, -6.145, 10.122], [-6.027, -8.812, 10.671], [-4.791, -2.973, 10.668], [-2.922, -8.972, 10.794], [-1.957, -2.719, 11.174], [-5.742, -0.893, 11.655], [-1.857, -6.462, 11.77], [-4.558, -7.086, 11.775], [-2.994, -0.103, 11.935], [-5.975, -4.65, 12.227], [-0.057, -10.761, 12.264], [-5.587, -2.714, 12.596], [-5.767, -8.828, 12.694], [-2.812, -8.007, 12.825], [-2.646, -1.978, 12.941], [-1.823, -11.032, 13.098], [-1.609, -5.004, 13.219], [-4.806, -12.098, 13.175], [-4.766, -5.851, 13.366], [-3.837, -10.002, 14.194], [-3.736, -3.855, 14.235], [-0.83, -0.842, 14.284], [-0.734, -7.081, 14.325], [-4.769, -1.841, 15.395], [-1.724, -9.1, 15.434], [-4.756, -7.985, 15.453], [-1.67, -2.971, 15.507], [-2.799, -6.055, 15.545], [-2.856, -12.135, 15.541], [-5.87, -11.048, 15.624], [-5.874, -4.926, 15.68], [-0.734, -0.891, 16.757], [-0.74, -7.048, 16.78], [-3.755, -3.916, 16.721], [-3.776, -10.044, 16.725], [-2.811, -1.832, 17.957], [-2.802, -7.978, 17.962], [-4.717, -6.034, 17.99], [-4.739, -12.158, 17.993], [-1.702, -4.902, 17.975], [-1.705, -11.035, 17.959], [-5.83, -2.961, 17.942], [-5.855, -9.111, 17.955], [-3.776, -3.92, 19.172], [-3.785, -10.059, 19.178], [-0.737, -7.014, 19.197], [-0.742, -0.872, 19.205], [-5.871, -4.904, 20.379], [-5.857, -11.055, 20.436], [-1.713, -9.119, 20.429], [-1.699, -2.947, 20.434], [-4.762, -7.983, 20.424], [-4.734, -1.822, 20.418], [-2.822, -6.023, 20.392], [-2.818, -12.14, 20.404], [-0.778, -7.026, 21.637], [-0.733, -0.873, 21.675], [-3.806, -10.072, 21.636], [-3.768, -3.889, 21.597]]}}], "notes_on_the_results": {"notes": ["in cell 1 the two interfaces together hold much more O than the semiconductor's formula gives, as the search could add and remove atoms; a real contact with less O to draw on could have another barrier", "at electron barriers under 0.31 eV the Fermi level is inside r²SCAN's own conduction band, whose electrons may hold the barrier up", "a negative interface energy may mean that the two crystals gain by reacting, or may come from where a free chemical potential was put in its range. The barrier is that of the arrangements found, and another search could give a different one", "the search could add or remove atoms at the chemical potentials given, as if from a reservoir, and the interface energy includes what that gained; had the two crystals been their only source, with pure elements left over, the same cells would give 1.09 J/m², or less if those elements reacted in turn", "the valence edge is the highest level on the k-mesh, without spin–orbit coupling, so the gap and the hole barrier may be a little over this method's converged values"]}, "run_times": ["structure search with the learned potential PET-MAD, 5 runs (183 to 243 atoms): 729 to 984 s each on 16 vCPUs (AMD EPYC, Intel Xeon).", "r²SCAN relaxation (239 atoms): 347 s on 16 vCPUs (AMD EPYC).", "r²SCAN single point (239 atoms): 1,016 s on 16 vCPUs (AMD EPYC)."]}